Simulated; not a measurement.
{"formula": "Sc2Mg2Zn", "space_group": "Cmmm", "property": "relaxed structure and formation energy", "method": {"name": "r²SCAN", "program": "dft", "known_error": "On alloys and other crystals with few anions or none in our tests, it missed measured formation enthalpies by 0.05 eV per atom and volumes by 1.5% on average. Its competing phases and elements may have used any of our builds. Put on one zero, their energies agreed within 0.13 meV per atom in nine of ten, but about one magnetic run in fifty ended in another state."}, "notes": ["A learned potential took the relaxation's first steps, and DFT finished it. No distortion of lower symmetry was looked for, except any that an order of spins or orbitals brings, so the crystal may be unstable against one.", "The hull is built from a list of measured and predicted phases of these elements, in the same method. Most of those were relaxed by a learned potential and then loosely by DFT, which in a few left the potential's cell as it was.", "In our tests the cohesive energies of 22 transition metals missed by 0.4 eV per atom on average, and a compound carries its elements' errors in proportion.", "The states at the Fermi level are averaged over about 0.1 eV.", "The formation energy is relative to hcp Sc (ferromagnetic in r²SCAN, unlike the real metal; the moments lower that metal by about 40 meV per Sc atom), hcp Mg and hcp Zn."], "structure": {"cell": {"a": 3.169, "b": 22.174, "c": 3.145}, "sites": [["Sc", "4i", 0, 0.0812, 0], ["Mg", "4j", 0, 0.3122, 0.5], ["Zn", "2c", 0.5, 0, 0.5]], "relaxed_in": "r²SCAN", "before_relaxation": {"source": "a calculated one from the Alexandria database", "space_group": "Cmmm", "cell": {"a": 3.178, "b": 22.165, "c": 3.156}, "sites": [["Sc", "4i", 0, 0.0829, 0], ["Mg", "4j", 0, 0.3119, 0.5], ["Zn", "2c", 0.5, 0, 0.5]]}}, "values": {"formation_energy_eV_per_atom": -0.095, "energy_above_hull_meV_per_atom": 91, "cohesive_energy_eV_per_atom": 2.68, "band_gap_eV": 0.0, "states_at_fermi_level_per_eV_per_atom": 0.7, "unenhanced_sommerfeld_coefficient_mJ_per_K2_per_mol_of_atoms": 1.66, "density_g_per_cm3": 3.06, "volume_Å3_per_atom": 22.1, "magnetic_order": "none", "dimensions_of_bonding": 3, "is_polar": false, "nearest_neighbours_Å": {"Sc–Zn": 2.87, "Mg–Mg": 3.14}, "neighbours": {"Sc": "4 Zn at 2.87 Å, 5 Sc (2 at 3.14, 2 at 3.17 and 1 at 3.60 Å) and 4 Mg at 3.25 Å", "Mg": "6 Mg (2 at 3.14, 2 at 3.17 and 2 at 3.18 Å) and 4 Sc at 3.25 Å", "Zn": "8 Sc at 2.87 Å and 4 Zn (2 at 3.14 and 2 at 3.17 Å) [cuboctahedron]"}, "lowest_mixture_of_other_formulas": [{"formula": "ScMg3", "space_group": "P6_3/mmc", "share_of_atoms": 0.533, "formation_energy_eV_per_atom": -0.033, "structure_is_from": "the Materials Project"}, {"formula": "ScZn", "space_group": "Pm-3m", "share_of_atoms": 0.267, "formation_energy_eV_per_atom": -0.407, "structure_is_from": "the Materials Project"}, {"formula": "Sc2Zn", "space_group": "Pnma", "share_of_atoms": 0.2, "formation_energy_eV_per_atom": -0.295, "structure_is_from": "OQMD"}], "energy_above_that_mixture_meV_per_atom": 91}, "notes_on_the_results": {"notes": ["Another structure of this formula, one built by analogy with a form of Sc₂Mg₂Co, in space group I4/mmm, lies 81 meV per atom below the crystal. That structure has a formation energy of −0.175 eV per atom and 21.3 Å³ per atom, and is listed with 5 atoms in its primitive cell. On its own mesh of k-points, that structure's gap is zero in r²SCAN.", "No lower state came from starting with parallel or opposed spins."]}, "run_times": {"relaxation_and_ground_state": ["The learned potential PET-MAD, first guess at the structure, which DFT may not use (5 atoms): 10 s on 4 vCPUs (AMD EPYC).", "r²SCAN single point, 10 runs: from 10 s (5 atoms, 392 k-points, light settings) to 50 s (5 atoms, 384 k-points, spin-polarised, light settings) on 4 vCPUs (Intel Xeon), summing to 3.7 min.", "r²SCAN single point, 3 runs (10 atoms, spin-polarised, light settings): from 15 s (288 k-points) to 18 s (196 k-points) on 16 vCPUs (Intel Xeon), summing to 49 s.", "r²SCAN relaxation (5 atoms, 324 k-points, 6 steps): 31 s on 4 vCPUs (Intel Xeon).", "r²SCAN relaxation (5 atoms, 832 k-points, 5 steps): 12 s on 16 vCPUs (Intel Xeon).", "r²SCAN single point with band energies (5 atoms, 384 k-points, bands at 352 k-points): 23 s on 4 vCPUs (Intel Xeon).", "Together these used 35 vCPU-minutes."]}}